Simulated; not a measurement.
{"formula": "Cu2(NO3)4·5H2O", "space_group": "C2/c", "property": "altermagnetism and spin splitting", "method": {"name": "r²SCAN+U+rVV10 (U = 3 eV on Cu)", "program": "dft", "known_error": "Its classing of a given order agreed with a second analysis for all 137 antiferromagnets in our tests, so it is as sure as the calculated order and structure."}, "notes": ["These values belong to the calculated collinear order, which may well not be the real one, and another order would have others.", "The remaining notes are on the crystal's structure and ground state.", "In our tests on ten oxides and oxychlorides of divalent Cu, the gap in r²SCAN with a U missed measured ones by 0.4 eV on average, and was from 1.0 too narrow to 0.4 too wide.", "r²SCAN+U+rVV10 can choose the wrong magnetic order, or give one to a crystal that really has none."], "caution": "Some of these results are doubtful; see the notes after them.", "values": {"is_altermagnet": false, "largest_spin_moment_within_a_sphere_μB": 0.74, "best_other_order_less_best_altermagnet_meV_per_magnetic_atom": -0.3}, "structure": {"cell": {"a": 21.935, "b": 4.868, "c": 15.524, "beta": 133.57}, "sites": [["Cu", "8f", 0.124, 0.0168, 0.0107], ["N", "8f", 0.0964, 0.4242, 0.5871], ["N", "8f", 0.17, 0.0268, 0.3879], ["H", "8f", -0.0001, 0.2224, 0.823], ["H", "8f", 0.0309, 0.0608, 0.624], ["H", "8f", 0.0494, 0.4127, 0.2972], ["H", "8f", 0.2255, 0.3762, 0.8392], ["H", "8f", 0.2327, 0.3027, 0.3331], ["O", "4e", 0, 0.5305, 0.25], ["O", "8f", 0.006, 0.0471, 0.8614], ["O", "8f", 0.0755, 0.4354, 0.1283], ["O", "8f", 0.0883, 0.1594, 0.5845], ["O", "8f", 0.1255, 0.4826, 0.047], ["O", "8f", 0.1573, 0.2668, 0.3986], ["O", "8f", 0.1572, 0.1691, 0.9284], ["O", "8f", 0.1954, 0.0292, 0.839], ["O", "8f", 0.2423, 0.0204, 0.6589]], "relaxed_in": "r²SCAN+U+rVV10 (U = 3 eV on Cu)", "starting_structure": "a calculated one from the Materials Project"}, "ground_state": {"method": "r²SCAN+U+rVV10", "program": "dft", "energy_above_hull_meV_per_atom": 0, "magnetic_order": "antiferromagnetic", "kind_of_order_is_decided_in_this_method": false}, "notes_on_the_results": {"notes": ["In the calculated order, spins are parallel out to 4.87 Å, and opposed in all of the Cu–Cu pairs at 5.22 Å and in all at 5.87 Å. The real crystal's pattern can be another.", "It isn't an altermagnet, since an inversion takes one spin's atoms to the other's, which makes the two spins' bands the same at every k-point. Of the orders that were searched, the best altermagnet lies within 0.5 meV per Cu of it, which is too close to rank. That compares the best order of each sort on the structure and k-points of the search's rougher runs, and so leaves out what each gains by relaxing.", "The remaining notes are on the crystal's structure and ground state.", "The magnetic order is undecided, since the lowest states are too close to rank with confidence."]}}